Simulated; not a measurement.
{"formula": "Y5Mo2O12", "space_group": "P2_1/m", "property": "a calculation that gave no result", "of": {"calculation": "a hybrid functional", "settings": {"hybrid": "HSE06"}}, "method": {"name": "a hybrid functional, for the crystal as relaxed in r²SCAN+U (U = 2.7 eV on Mo)", "program": "dft"}, "notes": ["The remaining notes are on the crystal's structure and ground state.", "The gap in r²SCAN+U may be too narrow, but a U on Mo or W can also open a gap in a crystal that is really a metal.", "r²SCAN+U can choose the wrong magnetic order, or give one to a crystal that really has none.", "With a U, an order of the d orbitals can distort a crystal far more than it really does."], "caution": "The crystal's structure or ground state is in some doubt; see the notes after the results.", "structure": {"cell": {"a": 5.778, "b": 11.668, "c": 7.47, "beta": 90.04}, "sites": [["Y", "2e", 0.2452, 0.25, 0.1231], ["Y", "4f", 0.2517, 0.5552, 0.1111], ["Y", "4f", 0.2564, 0.5623, 0.6455], ["Mo", "2e", 0.0347, 0.25, 0.6267], ["Mo", "2e", 0.4845, 0.25, 0.6218], ["O", "2e", 0.2492, 0.25, 0.8274], ["O", "2e", 0.2634, 0.25, 0.4243], ["O", "2e", 0.7594, 0.25, 0.4374], ["O", "2e", 0.7591, 0.25, 0.8041], ["O", "4f", 0.0022, 0.5902, 0.3803], ["O", "4f", 0.0021, 0.5934, 0.8738], ["O", "4f", 0.4827, 0.5822, 0.3689], ["O", "4f", 0.4991, 0.5971, 0.8805]], "relaxed_in": "r²SCAN+U (U = 2.7 eV on Mo)", "starting_structure": "a calculated one from the Open Quantum Materials Database"}, "ground_state": {"method": "r²SCAN+U", "program": "dft", "energy_above_hull_meV_per_atom": 0, "magnetic_order": "antiferromagnetic"}, "notes_on_the_results": {"notes": ["For this cell, the quick way to the hybrid's levels needs more memory than its run had here, and the other way might outlast the hours that it's given.", "The remaining notes are on the crystal's structure and ground state.", "The crystal's relaxation began in space group Pmmn with 38 atoms in the primitive cell, and didn't keep that symmetry.", "Against the structure on which the magnetic orders were first compared, the lowest one's relaxation strains the crystal by up to 1.1% and shifts atoms by up to 0.11 Å.", "A U works against bonds between atoms of Mo or W, and favours moments in their place: in our tests with r²SCAN, it removed the pairs of MoO₂'s measured structure, and took the real La₂Mo₂O₇ from 9 to 67 meV per atom above the hull. Here such atoms have moments and lie near enough to bond, so those moments, the structure and any gap may be false."]}, "run_times": {"this_calculation": ["The DFT code, check of an input that wasn't run, unfinished: 27 s on 32 vCPUs (Intel Xeon)."]}}